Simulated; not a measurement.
{"formula": "Cs8I3Br5", "space_group": "R-3m", "property": "Bader charges", "method": {"name": "r²SCAN+rVV10, with Bader's analysis of the density", "program": "our DFT code", "known_error": "In our tests on over 100 crystals, our DFT code's and VASP's mean charges of an element differed by 0.01 e in the median, and by about 0.3 e at most, in perchlorates, where our DFT code's match a calculation with all the electrons."}, "notes": ["A Bader charge is not an oxidation state: in a salt it's usually smaller, and in an alloy it also counts how the atoms share the space.", "Our own script averages the atoms' charges, and gives any maximum of the density on a bond between two like atoms of a non-metal or metalloid to those atoms.", "The values leave out spin–orbit coupling.", "The remaining notes are on the crystal's structure and ground state.", "The gap of a halide in r²SCAN+rVV10 is typically 25 to 35% too narrow, by our tests.", "With spin–orbit coupling a gap in r²SCAN+rVV10 is usually too narrow, so it needn't be nearer the real one than the gap without."], "values": {"mean_charges_e": {"Cs": 0.83, "I": -0.81, "Br": -0.84}, "mean_basin_volumes_Å3": {"Cs": 41.6, "I": 62.3, "Br": 49.7}}, "structure": {"cell": {"a": 10.455, "c": 25.61}, "sites": [["Cs", "6c", 0, 0, 0.2562], ["Cs", "18h", 0.1627, 0.8373, 0.5873], ["I", "9d", 0.5, 0, 0.5], ["Br", "3a", 0, 0, 0], ["Br", "3b", 0, 0, 0.5], ["Br", "9e", 0.5, 0, 0]], "relaxed_in": "r²SCAN+rVV10", "starting_structure": "a calculated one from the Alexandria database"}, "ground_state": {"method": "r²SCAN+rVV10", "program": "our DFT code", "energy_above_hull_meV_per_atom": 47, "magnetic_order": "none"}, "notes_on_the_results": {"notes": ["The basins leave out 5% of the cell, where the density is under 0.001 electrons per bohr³."]}, "run_times": {"this_property": ["Our DFT code, r²SCAN+rVV10 single point with Bader charges (16 atoms, 4×4×4 k-mesh): 16 s on 16 vCPUs (Intel Xeon)."]}}